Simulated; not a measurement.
{"material": "Ni(111) on CaF₂(111) (fluorite structure)", "family": "metal films on oxides and halides", "design": {"metal": "Ni(111)", "substrate": "CaF2(111)"}, "interface": "Ni(111) on CaF₂(111) (fluorite structure)", "metal_structure": "fcc", "model": "A clean film on a clean face, at 0 K. It is strained to a common cell with at least six of its atoms to a layer, and never to a smaller one or a multiple of that, even where the two lattices match, so it usually meets the face at many different sites. The work of adhesion is the work to part them, or twice the metal's surface energy if that is less. The contact angle follows from it by the Young–Dupré equation.", "method": "r²SCAN+rVV10 with PAW at 450 eV, in the DFT code. The learned potential PET-MAD searched for the face's reconstruction and the film's placing, and DFT relaxed the lowest that it found, with the ceramic's lower half held and the film's outer layers rigid. There is no dipole correction. Each material's crystal and surface energy, and an insulator's band edges, were calculated once beforehand, and aren't among this design's timed runs.", "check_against_measurements": {"summary": "The work of adhesion was compared with published wetting, mostly read at second hand (Harding 1970, Ogino 1973, Li 1992, Gladkikh 2015, and others). Nearly all is of liquid drops, whose works were divided by 0.78, the median ratio of the liquids' measured tensions to the calculated surface energies. On 46 pairs, changes were 0.73 J/m² off, against 0.84 for predicting none, but changes of substrate alone were no better than predicting none, and Fe, Co and Ni on silica came out about 1 J/m² too low. So the least change is supported only for a change of metal. A single contact angle, fitted to all pairs, does better, at 0.60. Pairs that reacted in the laboratory were left out, though some are allowed here, such as Ti on MgO. The angle was not scored, and the height and the barrier are unchecked. Three pairs that were found later, on Y₂O₃ and BaTiO₃, were missed by 0.4 to 0.6 J/m², and leave those figures nearly as they are. Only 16 of the listed crystals were compared, so the rest are unchecked, as are films of Sb, Bi and compounds.", "properties": {"work of adhesion": {"bar": "missed, with an error in a change of 0.73 J/m² where at most 0.45 was allowed, and 73% of signs right where 80% were needed", "least_change_taken_as_resolved": "0.8 J/m²"}}, "failed": {"a work of adhesion's change between two substrates": "an error in a change of 0.68 J/m², against a bar of 0.45 and 0.60 for predicting no change"}}, "warnings": ["The pair was screened for reactions by a potential with no spin, which can miss this metal's."], "work_of_adhesion_J_per_m2": 0.53, "work_to_part_J_per_m2": 0.53, "work_to_part_before_sides_relax_J_per_m2": 0.62, "work_to_part_by_PET_MAD_J_per_m2": 0.42, "given_back_as_sides_relax_J_per_m2": {"film": 0.07, "ceramic": 0.02}, "contact_angle_degrees": 142, "metal_surface_energy_J_per_m2": 2.47, "ceramic_surface_energy_mean_of_both_faces_J_per_m2": 0.6, "first_layer_above_highest_ceramic_atom_angstrom": 2.24, "first_layer_to_nearest_ceramic_atom": {"Ni–F": {"least_angstrom": 2.27, "mean_angstrom": 2.68, "film_atoms": 7, "film_atoms_near_the_least": 3, "near_means_within_angstrom": 0.35}, "Ni–Ca": {"least_angstrom": 3.12, "mean_angstrom": 3.33, "film_atoms": 7, "film_atoms_near_the_least": 7, "near_means_within_angstrom": 0.35}}, "in_the_top_angstrom_of_a_cell_of_the_bare_face": "1 F and 1 Ca", "area_angstrom2": 38.1, "film_principal_strains": [0.0229, 0.0229], "angle_as_laid_between_film_shortest_in_plane_bond_and_face_shortest_repeat_degrees": 10.9, "k_mesh": [5, 5, 1], "electron_barrier_with_HSE06_edges_eV": 3.59, "ceramic_HSE06_gap_on_its_mesh_eV": 9.53, "barrier_range_over_the_middle_atoms_eV": 0.2, "barrier_definition": "The bulk's HSE06 conduction edge, lined up on the electrostatic potential at the slab's middle atoms, less the slab's r²SCAN+rVV10 Fermi level. The range is the span of those atoms' line-ups. That span is between single sites of a thin, relaxed slab, and isn't the mean's error. In 173 test designs the innermost atoms alone moved the mean by at most about 0.25 eV.", "bulk_HSE06_and_r2SCAN_edges_seconds_on_16_CPUs": 4, "structure_relaxed_by_PET_MAD": {"cell_angstrom": [[5.745, 3.317, 0.0], [-5.745, 3.317, 0.0], [0.0, 0.0, 27.043]], "elements": ["F", "F", "F", "Ca", "Ca", "Ca", "F", "F", "F", "F", "F", "F", "Ca", "Ca", "Ca", "F", "F", "F", "F", "F", "F", "Ca", "Ca", "Ca", "F", "F", "F", "Ni", "Ni", "Ni", "Ni", "Ni", "Ni", "Ni", "Ni", "Ni", "Ni", "Ni", "Ni", "Ni", "Ni", "Ni", "Ni", "Ni", "Ni", "Ni", "Ni", "Ni", "Ni", "Ni", "Ni", "Ni", "Ni", "Ni", "Ni"], "positions_angstrom": [[-3.825, 2.212, 5.5], [-1.91, 5.528, 5.5], [0.004, 2.212, 5.5], [0.001, 4.42, 6.313], [-3.828, 4.42, 6.313], [3.831, 4.42, 6.313], [-1.912, 3.316, 7.116], [-5.742, 3.316, 7.116], [1.917, 3.316, 7.116], [0.001, 4.422, 8.659], [-3.829, 4.422, 8.659], [-1.914, 1.105, 8.659], [-1.915, 3.317, 9.454], [0.0, 0.0, 9.454], [1.915, 3.317, 9.454], [-3.829, 2.212, 10.303], [3.829, 2.213, 10.292], [-0.001, 2.212, 10.304], [-1.927, 3.29, 11.87], [0.03, 6.64, 11.87], [1.892, 3.343, 11.872], [1.912, 5.529, 12.646], [3.826, 2.213, 12.577], [-0.003, 2.212, 12.628], [-0.085, 4.437, 13.464], [-3.782, 4.486, 13.459], [3.858, 4.352, 13.458], [3.276, 6.023, 15.712], [1.657, 4.1, 15.712], [5.741, 5.53, 15.76], [0.801, 6.465, 15.712], [4.972, 7.887, 15.538], [-1.659, 7.003, 15.539], [2.422, 8.333, 15.539], [4.642, 6.501, 17.622], [3.013, 4.577, 17.606], [7.13, 5.99, 17.619], [2.179, 6.96, 17.606], [0.533, 5.046, 17.606], [-0.302, 7.41, 17.619], [3.825, 8.844, 17.474], [6.012, 6.95, 19.542], [4.37, 5.055, 19.542], [2.729, 3.159, 19.542], [3.55, 7.424, 19.542], [1.908, 5.528, 19.542], [1.088, 7.898, 19.542], [-0.554, 6.002, 19.542], [3.276, 6.002, 21.543], [1.635, 4.107, 21.543], [5.738, 5.528, 21.543], [0.814, 6.476, 21.543], [4.918, 7.898, 21.543], [-1.648, 6.95, 21.543], [2.456, 8.371, 21.543]]}, "structure_relaxed_by_DFT": {"cell_angstrom": [[5.745, 3.317, 0.0], [-5.745, 3.317, 0.0], [0.0, 0.0, 27.043]], "elements": ["F", "F", "F", "Ca", "Ca", "Ca", "F", "F", "F", "F", "F", "F", "Ca", "Ca", "Ca", "F", "F", "F", "F", "F", "F", "Ca", "Ca", "Ca", "F", "F", "F", "Ni", "Ni", "Ni", "Ni", "Ni", "Ni", "Ni", "Ni", "Ni", "Ni", "Ni", "Ni", "Ni", "Ni", "Ni", "Ni", "Ni", "Ni", "Ni", "Ni", "Ni", "Ni", "Ni", "Ni", "Ni", "Ni", "Ni", "Ni"], "positions_angstrom": [[-3.825, 2.212, 5.5], [-1.91, 5.528, 5.5], [0.004, 2.212, 5.5], [0.001, 4.42, 6.313], [-3.828, 4.42, 6.313], [3.831, 4.42, 6.313], [-1.912, 3.316, 7.116], [-5.742, 3.316, 7.116], [1.917, 3.316, 7.116], [0.001, 4.422, 8.659], [-3.829, 4.422, 8.659], [-1.914, 1.105, 8.659], [-1.915, 3.317, 9.454], [0.0, 0.0, 9.454], [1.915, 3.317, 9.454], [-3.829, 2.212, 10.247], [3.832, 2.212, 10.247], [0.001, 2.214, 10.256], [-1.928, 3.29, 11.809], [0.041, 6.643, 11.808], [1.903, 3.351, 11.808], [1.92, 5.534, 12.616], [3.836, 2.218, 12.554], [0.006, 2.219, 12.609], [-0.072, 4.435, 13.374], [-3.781, 4.501, 13.388], [3.874, 4.356, 13.386], [3.293, 6.024, 15.689], [1.655, 4.124, 15.689], [5.755, 5.548, 15.729], [0.828, 6.491, 15.688], [4.974, 7.906, 15.543], [-1.642, 7.007, 15.539], [2.444, 8.36, 15.542], [4.663, 6.515, 17.598], [3.024, 4.592, 17.603], [7.143, 6.007, 17.595], [2.204, 6.974, 17.604], [0.551, 5.073, 17.604], [-0.283, 7.432, 17.594], [3.842, 8.863, 17.51], [6.03, 6.968, 19.557], [4.389, 5.073, 19.557], [2.748, 3.178, 19.557], [3.568, 7.442, 19.557], [1.927, 5.547, 19.557], [1.106, 7.916, 19.557], [-0.535, 6.02, 19.557], [3.295, 6.02, 21.559], [1.653, 4.125, 21.559], [5.757, 5.547, 21.559], [0.833, 6.494, 21.559], [4.936, 7.916, 21.559], [-1.629, 6.968, 21.559], [2.474, 8.39, 21.559]]}, "run_times": ["search of a film's placings with PET-MAD (55 atoms): 39 s on 16 vCPUs (AMD EPYC).", "r²SCAN+rVV10 relaxation of a slab, 5 runs (27 to 55 atoms): 62 to 783 s each on 16 vCPUs (AMD EPYC, Intel Xeon).", "r²SCAN+rVV10 levels of a slab (55 atoms): 130 s on 16 vCPUs (AMD EPYC)."]}